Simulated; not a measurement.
{"material": "amorphous Ge₅₆Ti₄₄ oxide", "family": "optical oxide films and glasses", "design": {"base": "Ge", "second": "Ti", "second_percent": 44, "third": null, "third_percent": 0, "fourth": null, "fourth_percent": 0}, "nominal_atomic_percent": {"Ge": 18.67, "O": 66.67, "Ti": 14.67}, "method": "One cell of this glass, which learned potentials quenched from the melt and DFT then relaxed. One cell's values scatter about the glass's. Springs kept the hot anions from pairing. So fast a quench leaves more disorder than a real glass has, and the composition may really crystallise or unmix. VASP then calculated the cells in r²SCAN+rVV10 at one k-point, without spin. A cell counts as relaxed if no force is over 0.15 eV/Å. A learned potential proposes how the ions follow a strain or a field, and directions in which it slides are pinned. That can leave one cell's modulus a fifth too high. The moduli are Voigt's averages, an upper bound. Neighbours are counted within 1.32 times the cation's usual distance to its three nearest anions, and their means are over the cations. The mean bond length averages each kind of bond's median. The formation energy is from the elements' crystals and molecules, whose runs had their own cutoff and k-meshes, with no correction. The electrons' responses are plain r²SCAN's. The spectrum is of independent electrons on a finer mesh, with the empty bands raised by HSE06's shift. Tauc's line is fitted where α is 30,000 to 200,000 per cm, and no gap is given where it ends well below the cells' lowest transitions. The index is at 633 nm, from ε∞ in a finite field, with that spectrum's dispersion.", "check_against_measurements": {"summary": "Against measurements on dense films and bulk glasses of oxides and oxynitrides, this method's mean error, and its root-mean-square error in a change, were: density 1% low and 5% (45 cases); Young's modulus 18% low and 21% (29 cases); index 1% high and 3% (34 cases); dielectric constant κ 3% low and 37% (76 cases); Tauc gap 13% low and 23% (31 cases, and 1 with no value). Over amorphous materials of all sorts, they were 1% high and 2% for 50 bond lengths, and 1% high and 13% for 53 coordination numbers. No formation energy or thermal conductivity was compared.", "properties": {"density": {"bar": "met", "least_change_taken_as_resolved": "12%"}, "Young's modulus": {"bar": "missed, with an error in a change of 21% (23% among films), against a bar of 11% and 64% for predicting no change", "least_change_taken_as_resolved": "26%"}, "refractive index": {"bar": "missed, with an error in a change of 4.1% among films, against a bar of 3.5% and 19% for predicting no change", "least_change_taken_as_resolved": "7%"}, "dielectric constant κ": {"bar": "missed, with an error in a change of 37% (45% among films), against a bar of 15% and 90% for predicting no change", "least_change_taken_as_resolved": "57%"}, "Tauc gap": {"bar": "missed, with an error in a change of 23%, against a bar of 9% and 39% for predicting no change", "least_change_taken_as_resolved": "26%"}, "mean bond length": {"bar": "missed, with an error in a change of 2.7% among films, against a bar of 2% and 22% for predicting no change", "least_change_taken_as_resolved": "4%"}, "mean coordination number": {"bar": "missed, with an error in a change of 13% (15% among films), against a bar of 10% and 69% for predicting no change", "least_change_taken_as_resolved": "17%"}}}, "atoms_in_the_cell": {"Ge": 19, "O": 68, "Ti": 15}, "density_g_per_cm3": 3.783, "youngs_modulus_gpa": 77.652, "mean_coordination": 4.647, "mean_bond_length_angstrom": 1.819, "formation_energy_ev_per_atom": -2.389, "static_dielectric_constant": 11.407, "refractive_index": 1.929, "tauc_gap_ev": 4.595, "bulk_modulus_gpa": 58.245, "shear_modulus_gpa": 30.385, "electronic_dielectric_constant": 3.579, "hse06_gap_between_levels_at_gamma_ev": 4.47, "failures": [], "structure_from_the_learned_potential": {"cubic_cell_side_angstrom": 11.216, "positions_angstrom": {"Ge": [[2.604, 1.07, 3.159], [3.177, 5.88, 7.574], [5.942, 8.592, 2.508], [0.232, 8.333, 6.883], [5.576, 3.95, 6.425], [7.989, 10.819, 1.163], [9.969, 10.644, 3.645], [3.526, 0.487, 8.569], [5.7, 0.508, 3.626], [10.345, 2.829, 9.276], [1.481, 4.822, 4.9], [1.504, 6.94, 9.729], [5.901, 2.725, 9.073], [10.44, 6.744, 0.64], [2.118, 10.688, 5.901], [9.721, 5.289, 3.422], [4.987, 8.984, 5.4], [3.662, 0.382, 0.432], [8.365, 7.468, 7.475]], "O": [[4.648, 1.783, 8.333], [6.923, 4.907, 5.842], [9.651, 4.609, 5.267], [4.542, 4.808, 7.498], [9.441, 3.684, 10.51], [0.383, 5.574, 3.707], [5.532, 5.272, 3.552], [1.204, 7.674, 8.173], [4.381, 8.038, 2.092], [5.121, 7.309, 5.007], [5.341, 8.151, 10.272], [4.104, 9.992, 0.486], [6.587, 0.249, 2.086], [5.092, 4.051, 1.527], [2.71, 0.828, 10.149], [9.914, 1.121, 9.434], [2.602, 5.634, 9.228], [0.249, 7.591, 1.752], [0.612, 7.475, 5.447], [3.33, 9.517, 5.438], [7.871, 0.068, 7.707], [9.855, 3.33, 7.716], [6.813, 6.43, 0.494], [5.853, 9.709, 3.931], [4.651, 3.133, 5.248], [4.237, 10.148, 8.811], [4.931, 1.573, 0.413], [9.805, 8.452, 7.504], [8.065, 10.388, 10.652], [5.814, 2.272, 3.111], [3.015, 5.075, 4.114], [8.768, 2.116, 5.645], [9.813, 5.317, 1.498], [3.831, 6.215, 0.345], [5.864, 9.38, 6.834], [5.337, 4.054, 9.992], [2.264, 8.175, 10.685], [9.594, 7.095, 3.696], [9.325, 10.223, 2.073], [0.006, 9.504, 3.851], [9.85, 3.468, 3.021], [7.528, 3.779, 1.285], [10.519, 1.07, 3.745], [2.533, 3.567, 0.299], [7.236, 7.975, 8.759], [6.206, 0.677, 5.276], [7.914, 5.16, 3.441], [1.871, 5.341, 6.557], [8.333, 1.491, 1.033], [1.714, 0.432, 4.496], [0.755, 3.224, 5.085], [6.956, 9.146, 1.161], [0.842, 2.796, 9.519], [2.594, 0.634, 7.127], [0.143, 6.169, 10.468], [6.967, 7.276, 2.976], [2.185, 0.793, 1.398], [2.871, 2.741, 3.095], [8.731, 5.773, 7.754], [8.726, 10.556, 4.892], [7.691, 7.485, 5.864], [9.116, 7.656, 11.108], [7.084, 1.803, 9.932], [4.035, 7.452, 7.682], [6.746, 3.17, 7.559], [11.11, 2.385, 0.858], [4.071, 0.121, 3.142], [0.699, 10.018, 6.641]], "Ti": [[10.306, 2.645, 4.595], [6.68, 5.321, 2.049], [4.069, 4.532, 0.028], [7.904, 0.539, 5.945], [7.336, 7.881, 10.857], [6.411, 2.25, 1.377], [1.424, 2.253, 11.153], [8.253, 0.497, 9.398], [5.194, 8.625, 8.416], [9.429, 3.17, 1.036], [3.909, 8.119, 0.274], [8.66, 4.285, 6.735], [0.035, 7.671, 3.634], [6.75, 6.466, 4.685], [4.275, 3.887, 3.579]]}}, "structure_relaxed_by_dft": {"cubic_cell_side_angstrom": 11.183, "positions_angstrom": {"Ge": [[2.547, 1.068, 3.168], [3.206, 5.911, 7.554], [5.893, 8.581, 2.525], [0.265, 8.226, 6.857], [5.538, 3.942, 6.367], [7.955, 10.789, 1.15], [9.933, 10.6, 3.614], [3.53, 0.537, 8.561], [5.653, 0.524, 3.653], [10.301, 2.82, 9.247], [1.483, 4.837, 4.866], [1.546, 6.88, 9.711], [5.893, 2.757, 9.043], [10.415, 6.707, 0.62], [2.1, 10.62, 5.902], [9.695, 5.263, 3.413], [4.967, 8.938, 5.42], [3.631, 0.381, 0.447], [8.344, 7.397, 7.487]], "O": [[4.504, 1.957, 8.366], [6.928, 4.83, 5.755], [9.63, 4.608, 5.246], [4.663, 4.952, 7.455], [9.388, 3.702, 10.458], [0.371, 5.54, 3.648], [5.519, 5.254, 3.549], [1.282, 7.5, 8.089], [4.339, 7.983, 2.12], [5.114, 7.261, 5.028], [5.323, 8.142, 10.274], [4.091, 9.963, 0.553], [6.598, 0.292, 2.139], [5.042, 4.052, 1.512], [2.659, 0.803, 10.132], [9.896, 1.107, 9.463], [2.686, 5.589, 9.228], [0.27, 7.569, 1.717], [0.645, 7.374, 5.407], [3.298, 9.439, 5.424], [7.92, 0.026, 7.662], [9.806, 3.253, 7.664], [6.771, 6.427, 0.494], [5.813, 9.695, 3.949], [4.531, 3.179, 5.221], [4.372, 10.237, 8.857], [4.924, 1.558, 0.393], [9.822, 8.331, 7.53], [8.013, 10.309, 10.605], [5.75, 2.291, 3.117], [2.976, 5.145, 4.006], [8.737, 2.107, 5.591], [9.785, 5.284, 1.481], [3.77, 6.21, 0.375], [5.879, 9.371, 6.823], [5.414, 4.111, 9.986], [2.262, 8.186, 10.608], [9.569, 7.091, 3.667], [9.326, 10.196, 2.023], [0.005, 9.463, 3.882], [9.784, 3.431, 3.002], [7.481, 3.766, 1.276], [10.505, 1.055, 3.709], [2.563, 3.527, 0.275], [7.219, 7.954, 8.758], [6.156, 0.72, 5.307], [7.89, 5.161, 3.408], [1.956, 5.253, 6.53], [8.285, 1.482, 0.982], [1.675, 0.428, 4.522], [0.761, 3.228, 5.05], [6.91, 9.144, 1.181], [0.841, 2.823, 9.483], [2.601, 0.605, 7.113], [0.168, 6.111, 10.431], [6.934, 7.27, 2.98], [2.145, 0.782, 1.408], [2.811, 2.744, 3.089], [8.656, 5.688, 7.768], [8.65, 10.533, 4.824], [7.695, 7.43, 5.867], [9.096, 7.636, 11.072], [7.055, 1.757, 9.841], [4.016, 7.521, 7.697], [6.708, 3.128, 7.49], [11.061, 2.393, 0.842], [4.027, 0.133, 3.155], [0.705, 9.925, 6.674]], "Ti": [[10.288, 2.626, 4.564], [6.643, 5.315, 2.036], [4.055, 4.546, 11.166], [7.87, 0.542, 5.919], [7.314, 7.881, 10.833], [6.368, 2.243, 1.391], [1.41, 2.245, 11.107], [8.244, 0.457, 9.361], [5.214, 8.648, 8.423], [9.381, 3.17, 1.018], [3.885, 8.104, 0.294], [8.618, 4.234, 6.691], [0.045, 7.642, 3.591], [6.747, 6.434, 4.669], [4.209, 3.914, 3.511]]}}, "run_times": ["melt and quench on the learned potential PET-MAD-S 1.6 (with VASP's single points, to correct its pressure), 6 runs (102 atoms): 5,621 to 11,117 s each on 4 vCPUs (AMD EPYC, Intel Xeon).", "r²SCAN+rVV10 relaxation in VASP, 6 runs (102 atoms): 850 to 3,802 s each on 16 vCPUs (AMD EPYC, Intel Xeon).", "r²SCAN response to a field in VASP, 4 runs (102 atoms): 1,979 to 2,635 s each on 16 vCPUs (AMD EPYC, Intel Xeon).", "r²SCAN+rVV10 force constants in VASP, 4 runs (102 atoms): 1,360 to 2,421 s each on 16 vCPUs (AMD EPYC, Intel Xeon).", "r²SCAN+rVV10 elastic constants in VASP, 6 runs (102 atoms): 1,976 to 6,214 s each on 16 vCPUs (AMD EPYC, Intel Xeon).", "HSE06 levels in VASP, 4 runs (102 atoms): 368 to 459 s each on 16 vCPUs (AMD EPYC).", "r²SCAN optical spectrum in VASP, 4 runs (102 atoms): 670 to 1,221 s each on 16 vCPUs (AMD EPYC, Intel Xeon)."]}